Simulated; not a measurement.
{"formula": "GeAs", "space_group": "R-3m", "property": "optical response and colour of a metal", "method": {"name": "r²SCAN+rVV10", "program": "dft", "known_error": "In our tests on 21 metals, its reflectance near 633 nm missed the measured one by 4 percentage points in the median, but by 19 to 28 in copper, TiN and AuAl₂, and in an earlier test by 38 in VN."}, "notes": ["The spectrum is that of independent particles, without local fields or spin–orbit coupling. The free electrons' damping isn't calculated, but taken as 0.1 eV. The transitions between bands are smeared by 0.1 eV, and their lifetimes, which would smooth peaks and dips, are left out.", "A reflectance is a flat surface's at normal incidence, and the colour is that of its mirror reflection in daylight. They and ε are means over polarisations. The film is free-standing and has that mean ε, and the sunlight is AM1.5G. The sphere is far smaller than the wavelength, and a value for a range is a mean over photon energy.", "Local fields would change ε most for light polarised perpendicular to its layers."], "caution": "Some of these results are doubtful; see the notes after them.", "values": {"unscreened_plasma_energy_of_free_electrons_eV": null, "polarisation_of_plasmon_and_onset": "none, as they are those of the mean ε", "lowest_plasmon_eV": null, "interband_onset_eV": 1.6, "reflectance_percent": {"450 nm": 44, "550 nm": 39, "633 nm": 40, "650 nm": 40}, "permittivity_at_633_nm": {"ε1": 18, "ε2": 5.3}, "interband_ε2": {"0.5 eV": 0.01, "0.75 eV": 0.06, "1 eV": 0.18, "1.25 eV": 0.47, "1.5 eV": 0.66, "2 eV": 5.6, "3 eV": 16, "5 eV": 12}, "colour_CIELAB": {"L*": 69, "a*": 2, "b*": -5, "C*": 5}, "sunlight_absorbed_by_an_opaque_piece_percent": 62, "daylight_through_a_10_nm_film_percent": 39, "width_of_hyperbolic_range_eV": 0.0, "absorption_of_a_small_sphere_in_water_um2_per_um3": {"400 to 700 nm": 4.0, "700 to 1350 nm": 0.32}, "mean_interband_ε2_from_800_to_2500_nm": 0.27}, "structure": {"cell": {"a": 3.774, "c": 23.415}, "sites": [["Ge", "6c", 0, 0, 0.052], ["As", "6c", 0, 0, 0.2336]], "relaxed_in": "r²SCAN+rVV10", "starting_structure": "a calculated one from the Alexandria database"}, "ground_state": {"method": "r²SCAN+rVV10", "program": "dft", "energy_above_hull_meV_per_atom": 31, "magnetic_order": "none"}, "notes_on_the_results": {"notes": ["In this method it is a semimetal, whose few free carriers depend on how the Fermi level is smeared. Their plasma energy comes out about 1.0 eV (0.9 across c and 1.3 along c), which is too rough to count as a value, and the plasmon gets none either.", "Up to 8 eV, the mean ε₂ of the transitions between bands has a local peak of 24 at 4.2 eV. It first reaches 1 at 1.60 eV.", "At 633 nm, depending on the polarisation, it reflects 39% across c and 41% along c, a contrast of 2 points.", "The absorption of a small sphere of it in water has no strong, clear peak between 0.5 and 5 eV, but rises to 35 μm² per μm³ by 5 eV. The sphere's plasmon needs ε₁ near −3.5 and a small ε₂.", "From 4.37 eV to 6.04 eV, ε₁ is negative for one polarisation and positive for another, and that is the widest of several such stretches. But to count as hyperbolic it has to be larger in size than ε₂ in both, and no such range is 0.05 eV wide. Within that stretch it comes nearest at 5.21 eV, where ε is −7.4 + 14i across c and 5.2 + 10i along c.", "The remaining notes are on the crystal's structure and ground state.", "The crystal lies 31 meV per atom above another structure of this formula, one from the Materials Project in space group C2/m."]}, "run_times": {"this_property": ["r²SCAN+rVV10 single point with independent-particle optics (4 atoms, 722 k-points, 361-point k-mesh for the optics, 58 bands, k·p interpolation between the k-points): 37 s on 4 vCPUs (Intel Xeon)."]}}